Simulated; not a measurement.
{"material": "amorphous In₁₃Te₈₇", "family": "selector and phase-change alloys", "design": {"base": "Te", "second": "In", "second_percent": 13, "third": null, "third_percent": 0, "fourth": null, "fourth_percent": 0}, "nominal_atomic_percent": {"In": 13.0, "Te": 87.0}, "method": "One cell of this glass, which learned potentials quenched from the melt and DFT then relaxed. One cell's values scatter about the glass's. The melts were cooled under a load, which was chosen to bring six trial glasses near their measured densities. So fast a quench leaves more disorder than a real glass has, and the composition may really crystallise or unmix. VASP then calculated the cells in r²SCAN+rVV10 at one k-point, without spin. A cell counts as relaxed if no force is over 0.15 eV/Å. A learned potential proposes how the ions follow a strain or a field, and directions in which it slides are pinned. That can leave one cell's modulus a fifth too high. The moduli are Voigt's averages, an upper bound. Neighbours are counted within 0.4 Å of the sum of their covalent radii but not across four-membered rings, and their means are over the atoms. The mean bond length averages each kind of bond's median. The formation energy is from the elements' crystals and molecules, whose runs had their own cutoff and k-meshes, with no correction. The electrons' responses are plain r²SCAN's. The spectrum is of independent electrons on a finer mesh, with the empty bands raised by HSE06's shift. Tauc's line is fitted where α is 100,000 to 400,000 per cm. The index is at 1550 nm, from that spectrum alone. The index leaves out the defects' absorption, below the Tauc gap or under 0.25 eV in r²SCAN. A nearly gapless cell's index can be a fifth from the others'.", "check_against_measurements": {"summary": "Against measurements on chalcogenide films and glasses, this method's mean error, and its root-mean-square error in a change, were: density 3% low and 4% (32 cases, and 1 with no value); Young's modulus 14% low and 20% (32 cases); index 7% high and 11% (18 cases); dielectric constant κ 4% high and 24% (8 cases, and 2 with no value); Tauc gap 22% low and 29% (27 cases). Over amorphous materials of all sorts, they were 1% high and 2% for 50 bond lengths, and 1% high and 13% for 53 coordination numbers. Between like materials the Tauc gap did no better than predicting no change. There were too few cases to judge dielectric constant κ. No formation energy or thermal conductivity was compared.", "properties": {"density": {"bar": "met", "least_change_taken_as_resolved": "10%"}, "Young's modulus": {"bar": "missed, with an error in a change of 20%, against a bar of 13% and 44% for predicting no change", "least_change_taken_as_resolved": "22%"}, "refractive index": {"bar": "missed, with an error in a change of 11%, against a bar of 3.5% and 22% for predicting no change", "least_change_taken_as_resolved": "13%"}, "mean bond length": {"bar": "missed, with an error in a change of 2.7% among films, against a bar of 2% and 22% for predicting no change", "least_change_taken_as_resolved": "4%"}, "mean coordination number": {"bar": "missed, with an error in a change of 13% (15% among films), against a bar of 10% and 69% for predicting no change", "least_change_taken_as_resolved": "17%"}}, "failed": {"Tauc gap, between like materials": "an error in a change of 29%, against a bar of 9% and 24% for predicting no change"}}, "atoms_in_the_cell": {"In": 14, "Te": 89}, "density_g_per_cm3": 5.774, "youngs_modulus_gpa": 18.654, "mean_coordination": 2.66, "mean_bond_length_angstrom": 2.862, "formation_energy_ev_per_atom": -0.024, "bulk_modulus_gpa": 17.764, "shear_modulus_gpa": 7.039, "failures": [], "structure_from_the_learned_potential": {"cubic_cell_side_angstrom": 15.232, "positions_angstrom": {"In": [[14.51, 8.229, 10.792], [9.542, 0.281, 9.726], [12.04, 10.849, 6.42], [7.589, 11.357, 15.075], [7.624, 9.415, 11.562], [7.678, 12.79, 4.148], [14.514, 2.833, 3.995], [8.723, 5.153, 9.567], [4.203, 8.14, 1.837], [14.073, 0.04, 0.735], [0.865, 13.7, 5.668], [0.628, 9.626, 6.852], [5.425, 7.28, 9.906], [0.796, 12.518, 9.798]], "Te": [[8.032, 5.95, 0.343], [11.763, 9.22, 11.655], [1.612, 11.102, 4.744], [2.797, 0.111, 4.066], [0.603, 9.586, 1.728], [7.782, 5.977, 6.994], [9.708, 0.327, 6.631], [13.201, 13.583, 6.141], [11.467, 13.39, 10.212], [12.273, 13.146, 3.399], [6.633, 13.363, 12.025], [2.847, 10.428, 0.325], [14.172, 10.582, 8.893], [14.069, 8.689, 14.886], [7.666, 13.259, 9.309], [10.954, 9.324, 1.871], [11.492, 5.06, 9.612], [4.637, 10.292, 3.827], [14.762, 1.712, 6.542], [13.651, 14.605, 9.127], [14.508, 3.971, 0.563], [7.321, 10.333, 2.693], [11.631, 14.822, 14.354], [10.873, 2.333, 0.476], [6.98, 3.011, 0.351], [1.386, 6.486, 9.366], [8.464, 2.935, 6.4], [11.791, 2.274, 6.582], [12.047, 8.155, 7.419], [3.078, 12.894, 13.489], [10.705, 5.935, 5.346], [13.798, 5.633, 12.17], [10.602, 5.171, 1.291], [7.507, 6.487, 11.702], [9.353, 11.869, 6.399], [2.221, 14.187, 8.099], [14.461, 7.606, 5.485], [3.762, 14.805, 11.5], [9.185, 8.509, 14.825], [10.132, 8.946, 9.402], [1.849, 4.92, 5.634], [0.811, 9.659, 12.725], [9.03, 11.73, 12.444], [0.523, 3.79, 10.153], [2.871, 9.105, 8.415], [5.329, 13.008, 5.701], [9.237, 8.023, 4.16], [2.887, 10.731, 10.811], [12.45, 1.125, 2.855], [4.627, 7.959, 5.748], [3.59, 4.481, 3.266], [12.353, 10.896, 15.136], [5.762, 6.354, 3.73], [8.716, 0.633, 12.71], [3.133, 2.99, 9.7], [1.542, 2.081, 2.452], [1.74, 6.95, 2.385], [2.813, 13.48, 1.943], [0.554, 5.849, 14.235], [3.7, 4.038, 12.322], [5.047, 5.607, 7.676], [12.09, 2.282, 9.534], [6.247, 1.671, 3.094], [6.537, 2.439, 12.231], [3.995, 1.329, 13.656], [7.388, 2.591, 9.472], [0.846, 1.334, 14.328], [5.663, 13.501, 14.976], [12.936, 10.383, 3.762], [8.429, 14.947, 2.519], [14.512, 5.426, 7.263], [2.362, 2.397, 6.634], [0.038, 0.447, 11.785], [6.277, 14.943, 7.456], [10.096, 3.138, 13.026], [5.545, 9.787, 13.552], [6.292, 9.878, 9.13], [12.686, 1.904, 12.489], [9.998, 13.009, 0.854], [5.212, 7.177, 14.577], [0.019, 13.187, 2.179], [13.596, 5.259, 2.902], [9.459, 3.966, 3.715], [15.224, 12.902, 12.518], [8.179, 9.302, 6.644], [4.472, 4.141, 0.254], [11.38, 6.993, 13.359], [3.193, 6.885, 11.617], [5.743, 2.375, 5.758]]}}, "structure_relaxed_by_dft": {"cubic_cell_side_angstrom": 15.506, "positions_angstrom": {"In": [[14.774, 8.442, 11.056], [9.665, 0.486, 9.738], [12.111, 10.979, 6.296], [7.146, 11.17, 0.148], [7.718, 9.48, 11.844], [7.712, 12.518, 4.134], [14.914, 2.475, 3.916], [8.904, 5.341, 9.707], [4.145, 8.357, 1.795], [14.329, 15.401, 0.716], [0.875, 14.298, 5.792], [0.556, 9.816, 7.117], [5.427, 7.219, 10.223], [0.718, 12.793, 9.902]], "Te": [[8.319, 6.454, 0.494], [11.992, 9.325, 11.768], [1.364, 11.411, 4.956], [3.119, 0.084, 4.157], [0.569, 9.829, 1.765], [7.723, 6.2, 7.23], [9.752, 0.57, 6.568], [13.381, 13.741, 6.277], [11.53, 13.841, 10.058], [12.755, 13.353, 3.401], [6.73, 13.559, 12.29], [2.882, 10.651, 0.455], [14.384, 10.772, 9.153], [14.261, 9.309, 15.147], [7.674, 13.838, 9.356], [11.003, 9.625, 1.892], [11.676, 5.2, 9.758], [4.035, 10.529, 4.328], [15.339, 1.608, 6.575], [13.943, 14.821, 9.175], [15.166, 3.956, 0.594], [6.944, 10.146, 2.786], [12.313, 14.92, 14.28], [11.015, 2.907, 0.436], [7.42, 3.289, 0.923], [1.289, 6.622, 9.678], [8.647, 3.221, 6.274], [12.029, 2.242, 6.638], [12.303, 8.385, 7.524], [3.11, 13.207, 13.787], [11.053, 6.127, 5.476], [14.07, 5.84, 12.689], [11.01, 5.605, 1.167], [7.644, 6.524, 11.947], [9.41, 11.872, 6.437], [2.334, 14.341, 8.26], [14.793, 7.764, 5.651], [3.89, 15.154, 11.961], [9.259, 8.873, 14.953], [10.308, 8.967, 9.486], [1.845, 5.031, 5.681], [0.814, 9.96, 12.939], [9.092, 11.957, 12.311], [0.361, 3.952, 10.42], [2.836, 9.219, 8.653], [5.504, 13.163, 5.83], [9.426, 8.095, 4.345], [2.848, 10.918, 10.904], [12.737, 0.927, 2.904], [4.449, 8.191, 5.923], [3.534, 4.675, 3.347], [12.166, 11.368, 15.48], [5.571, 6.684, 3.84], [8.831, 0.738, 12.933], [2.979, 3.14, 10.159], [1.833, 1.985, 2.473], [1.692, 7.069, 2.344], [3.076, 13.502, 2.275], [0.452, 6.265, 14.808], [3.749, 4.077, 12.719], [5.16, 5.466, 8.02], [12.246, 2.507, 9.402], [6.878, 1.469, 2.962], [6.598, 2.3, 12.259], [4.447, 1.523, 14.081], [7.805, 2.717, 9.471], [1.046, 1.044, 14.87], [5.701, 13.661, 15.169], [13.14, 10.42, 3.712], [9.036, 14.331, 2.457], [14.828, 5.672, 7.52], [2.425, 2.62, 6.859], [0.26, 0.469, 12.212], [6.508, 15.325, 7.291], [10.387, 3.109, 13.227], [5.465, 9.88, 13.7], [6.356, 9.79, 9.375], [13.107, 1.543, 12.71], [9.429, 12.948, 0.063], [5.351, 7.288, 14.922], [0.087, 13.474, 2.435], [14.013, 4.97, 2.977], [9.846, 4.152, 3.846], [0.103, 13.127, 12.686], [8.281, 9.297, 6.793], [4.866, 4.218, 0.3], [11.718, 7.218, 13.626], [3.179, 6.966, 11.95], [6.039, 2.879, 5.192]]}}, "run_times": ["melt and quench on a learned NEP in LAMMPS, and an anneal on PET-MAD-S 1.6, 6 runs (97 to 104 atoms): 841 to 1,400 s each on 4 vCPUs (AMD EPYC).", "r²SCAN+rVV10 relaxation in VASP, 6 runs (97 to 104 atoms): 944 to 2,970 s each on 16 vCPUs (AMD EPYC, Intel Xeon).", "a step, with no result, 4 runs: 78 to 125 s each on 16 vCPUs (AMD EPYC, Intel Xeon).", "r²SCAN+rVV10 elastic constants in VASP, 6 runs (97 to 104 atoms): 1,233 to 1,975 s each on 16 vCPUs (AMD EPYC).", "HSE06 levels in VASP, 4 runs (97 to 104 atoms): 172 to 334 s each on 16 vCPUs (AMD EPYC, Intel Xeon).", "r²SCAN optical spectrum in VASP, 4 runs (97 to 104 atoms): 525 to 1,169 s each on 16 vCPUs (AMD EPYC, Intel Xeon)."]}